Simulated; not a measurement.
{"material": "amorphous SiO₂/largely crystalline HfO₂ with an oxide layer of Be, at 10.9×10¹⁴ cations/cm²", "family": "thinner and thicker dipole layers between amorphous silica and largely crystalline hafnia", "design": {"dopant": "Be", "codopant": null, "share": 50, "cations": 12}, "added_cations_1e14_per_cm2": {"Be": 10.88}, "method": "Learned potentials made this structure. NEP89 quenched the two films, and PET-MAD relaxed them, and then, with every mass set to 25 u, melted the middle of the stack at 5000 K, held it at 3200 K for 4.5 ps, cooled it to 1400 K in 9 ps and then to 100 K, and relaxed it. r²SCAN at 500 eV (PAW, Γ point, dipole correction) then relaxed it for up to 12 steps, towards 0.12 eV/Å. Atoms tagged 0 stayed where the potentials put them, and those tagged 2 moved as one body. The undoped stacks' and crystalline oxides' values were calculated beforehand in the DFT code, with the same PAW files. A threshold shift is the vacuum step of a blank, which is the same stack with a layer of HfO₂, less this stack's. The blank's layer has as many cations as this one. What HSE06 adds to the blank is taken from a blank with eight. No cell was tested for whether bonds still join the silica to the hafnia.", "check_against_measurements": "At this dose the method failed its check. With La, Al and Y, mean shifts from the blank were 0.37 V off, where predicting no shift gives 0.29, though the three came out in the measured order. From the stack with no layer, which wasn't the check's zero, they were 0.20 V off. The measured values were interpolated or scaled from other doses, and the other elements and quantities are unchecked at this one. No measured shift was compared for Be.", "limits": "There is no silicon channel, gate metal or fixed charge, and the layer was put at the interface by hand. The potentials have no explicit long-range electrostatics. PET-MAD's energies favour large dipoles more than r²SCAN's do, so it probably exaggerates differences between layers. The slab's free faces can set its gap. The melt's height is fixed by an assumed volume for each oxide, which the added thickness mostly repeats.", "note": "This is one small glass. Its step scatters from glass to glass by 0.6 to 1.2 V, depending on the layer, so only the mean of many is a prediction. A state's shares are as the DFT code divides it among the atoms, and another division would give other shares.", "zero_of_the_shifts": "The blank only adds HfO₂ to HfO₂, which should shift nothing, yet its vacuum step lies 0.41 ± 0.05 V from that of the stack with no layer, for an unknown cause. So the zero of these shifts is unsure by about that much, and those from the blank were mostly more negative than the measured ones. This layer's mean shift is negative from the blank and positive from the stack with no layer, so the calculation doesn't show which way it moves a threshold.", "threshold_shift_of_all_cells_V": {"mean": -0.054, "standard_error": 0.084, "cells": 128, "mean_from_the_stack_with_no_layer": 0.356}, "r2SCAN": {"vacuum_step_hafnia_less_silica_eV": -1.612, "slab_gap_eV": 4.319, "highest_filled_state_shares": {"O": 0.93, "Si": 0.0, "Hf": 0.01, "Be": 0.06}, "lowest_empty_state_shares": {"O": 0.39, "Si": 0.0, "Hf": 0.6, "Be": 0.0}, "threshold_shift_V": -0.311, "largest_force_left_eV_per_angstrom": 0.082, "dopants": {"Be": {"effective_coordination_number": 3.12, "oxygen_bond_angstrom": 1.574, "share_of_its_oxygens_on_Si": 0.39, "share_of_its_oxygens_on_Hf": 0.64}}, "Si_O_Si_bridges": 40, "oxygens_on_one_Si": 16, "O_O_bonds": 0}, "structure_from_the_learned_potentials": {"cell_angstrom": [10.5, 10.5, 28.0], "elements": "O O O O O O Si O Si Si Si O O O O O Si Si Si O O O O O O Si Si Si O O O Si O O O O Si O O O O Si O O O O Si Si O O Si Si O O Si O O O O O Si Si Si Si O O O Si O O O Si O O Hf O O Hf Hf Hf O O O Hf O O O O Hf O O O Hf O O Hf O O O O Hf O Hf O O Hf O O O O O O Hf Hf Hf O Hf Hf O O O Hf Hf O Hf O O O Hf O Hf O O O O O O O O Hf Hf O O Hf O Be Be Be Be O Be O Be Be O O O Be O Be O O O O Be Be O Be", "tags": "010001100100101110101101100111011110100001101111011100001100000110101010222211121121122122122121222111221222211122111111122211121211212121222211111111111111111111111111", "positions_angstrom": [[2.609, 7.785, 8.16], [9.085, 5.941, 11.34], [5.663, 5.964, 8.377], [4.306, 8.141, 6.212], [8.296, 1.01, 6.049], [7.595, 7.739, 12.422], [4.48, 8.64, 13.443], [8.242, 5.737, 7.372], [5.286, 4.387, 8.311], [2.641, 3.755, 14.146], [10.488, 8.053, 6.326], [6.395, 3.799, 7.302], [2.898, 5.343, 13.989], [2.153, 3.563, 5.592], [5.419, 3.771, 9.806], [1.202, 9.568, 9.51], [4.782, 1.738, 14.696], [8.825, 5.439, 5.886], [1.24, 7.973, 9.046], [3.838, 4.085, 7.649], [5.147, 0.869, 10.411], [1.416, 1.524, 17.651], [0.274, 1.742, 5.882], [6.356, 5.827, 11.199], [5.62, 5.359, 14.402], [6.728, 1.001, 6.379], [0.624, 3.317, 6.126], [2.453, 8.451, 15.595], [7.776, 7.155, 9.586], [9.637, 10.392, 10.723], [6.477, 1.127, 8.007], [5.862, 0.154, 9.122], [10.282, 7.036, 13.36], [7.231, 10.019, 9.737], [6.834, 3.464, 12.142], [6.797, 8.0, 7.396], [0.988, 3.377, 9.275], [1.538, 8.068, 5.808], [9.853, 0.628, 8.076], [2.889, 5.972, 6.137], [6.051, 10.086, 5.955], [4.404, 5.634, 13.42], [2.327, 3.876, 10.014], [4.785, 4.361, 5.232], [4.829, 9.527, 12.145], [10.245, 4.16, 10.053], [5.567, 0.461, 11.952], [0.155, 0.323, 9.472], [9.567, 6.902, 5.588], [2.172, 3.165, 12.677], [8.112, 0.534, 10.681], [7.664, 6.754, 11.147], [9.976, 4.324, 5.556], [4.895, 9.647, 8.277], [7.15, 6.618, 8.189], [6.222, 2.207, 5.395], [3.025, 8.98, 14.132], [0.883, 6.864, 10.161], [7.487, 4.775, 5.123], [0.604, 3.731, 7.68], [3.409, 4.463, 6.115], [5.507, 8.925, 6.958], [6.265, 3.812, 5.681], [5.826, 4.313, 11.278], [4.073, 3.217, 14.67], [0.049, 7.833, 7.978], [9.442, 2.965, 12.316], [2.859, 7.511, 6.577], [3.221, 7.113, 15.978], [9.984, 9.557, 5.977], [7.207, 0.453, 12.064], [9.77, 0.587, 6.47], [8.842, 3.616, 20.863], [1.849, 8.867, 20.87], [7.092, 10.281, 21.348], [3.592, 1.221, 22.877], [0.038, 4.691, 19.29], [3.206, 0.666, 17.365], [1.59, 3.41, 18.726], [5.344, 2.368, 22.451], [3.367, 7.597, 18.848], [7.973, 9.526, 16.738], [3.598, 8.912, 22.828], [0.276, 2.181, 13.567], [5.664, 8.868, 14.523], [1.845, 6.146, 21.06], [7.095, 6.472, 22.872], [2.001, 4.789, 17.203], [7.094, 5.031, 21.347], [1.845, 3.618, 20.866], [7.995, 6.902, 15.582], [5.347, 3.614, 20.864], [3.593, 10.28, 21.352], [7.193, 4.834, 19.117], [8.844, 8.865, 20.866], [5.336, 3.53, 18.754], [0.096, 6.472, 22.875], [5.343, 0.894, 21.063], [7.094, 1.222, 22.873], [0.906, 0.388, 13.1], [7.374, 6.18, 17.522], [0.031, 2.175, 19.51], [8.843, 2.369, 22.448], [3.595, 3.663, 22.822], [6.189, 1.732, 15.515], [1.846, 7.616, 22.452], [1.844, 0.895, 21.062], [0.094, 1.223, 22.875], [3.596, 6.47, 22.873], [0.055, 10.015, 19.115], [0.856, 1.783, 9.71], [3.648, 4.8, 19.263], [0.094, 10.282, 21.351], [3.594, 5.031, 21.346], [8.836, 9.124, 18.571], [8.366, 2.021, 10.143], [7.549, 8.329, 14.359], [0.219, 9.1, 13.42], [8.576, 4.95, 13.713], [0.874, 8.196, 15.165], [5.71, 7.25, 17.779], [5.345, 7.618, 22.448], [1.844, 2.368, 22.45], [0.093, 8.913, 22.826], [5.17, 8.891, 18.764], [3.777, 2.359, 18.407], [6.925, 2.311, 18.451], [8.844, 0.892, 21.06], [3.604, 6.01, 17.576], [5.342, 8.866, 20.864], [7.04, 0.775, 17.069], [7.056, 9.885, 19.204], [5.345, 6.143, 21.058], [10.247, 3.468, 17.141], [7.092, 8.914, 22.823], [3.652, 0.904, 15.462], [7.094, 3.665, 22.824], [3.423, 10.014, 19.253], [0.091, 3.664, 22.822], [0.094, 5.032, 21.348], [8.845, 7.618, 22.451], [8.845, 6.144, 21.061], [9.104, 1.318, 17.632], [8.999, 3.256, 18.796], [4.974, 1.388, 13.124], [6.083, 4.651, 15.684], [8.152, 3.737, 12.867], [8.681, 5.342, 15.239], [2.865, 3.803, 11.415], [7.587, 4.592, 16.217], [9.356, 5.938, 12.875], [1.32, 3.41, 14.994], [9.849, 2.112, 16.468], [10.338, 5.749, 10.378], [4.332, 4.561, 12.04], [5.236, 10.387, 17.443], [8.796, 7.217, 18.353], [2.483, 8.72, 19.404], [4.396, 7.134, 12.865], [0.209, 6.772, 14.843], [10.277, 5.584, 15.627], [2.376, 9.418, 16.849], [9.032, 9.583, 14.046], [9.625, 1.826, 15.029], [0.665, 4.467, 16.255], [0.144, 0.979, 18.495], [5.198, 4.73, 17.055], [9.281, 3.044, 10.765]]}, "structure_after_r2SCAN": {"cell_angstrom": [10.5, 10.5, 28.0], "elements": "O O O O O O Si O Si Si Si O O O O O Si Si Si O O O O O O Si Si Si O O O Si O O O O Si O O O O Si O O O O Si Si O O Si Si O O Si O O O O O Si Si Si Si O O O Si O O O Si O O Hf O O Hf Hf Hf O O O Hf O O O O Hf O O O Hf O O Hf O O O O Hf O Hf O O Hf O O O O O O Hf Hf Hf O Hf Hf O O O Hf Hf O Hf O O O Hf O Hf O O O O O O O O Hf Hf O O Hf O Be Be Be Be O Be O Be Be O O O Be O Be O O O O Be Be O Be", "tags": "010001100100101110101101100111011110100001101111011100001100000110101010222211121121122122122121222111221222211122111111122211121211212121222211111111111111111111111111", "positions_angstrom": [[2.609, 7.785, 8.16], [9.062, 5.948, 11.301], [5.663, 5.964, 8.377], [4.306, 8.141, 6.212], [8.296, 1.01, 6.049], [7.584, 7.782, 12.425], [4.45, 8.681, 13.338], [8.242, 5.737, 7.372], [5.286, 4.387, 8.311], [2.53, 3.847, 14.026], [10.488, 8.053, 6.326], [6.395, 3.799, 7.302], [2.822, 5.421, 13.828], [2.153, 3.563, 5.592], [5.439, 3.764, 9.794], [1.186, 9.574, 9.519], [4.645, 1.822, 14.556], [8.825, 5.439, 5.886], [1.239, 7.979, 9.044], [3.838, 4.085, 7.649], [5.127, 0.931, 10.346], [1.267, 1.532, 17.455], [0.274, 1.742, 5.882], [6.356, 5.836, 11.206], [5.552, 5.348, 14.295], [6.728, 1.001, 6.379], [0.624, 3.317, 6.126], [2.401, 8.469, 15.444], [7.753, 7.174, 9.586], [9.61, 10.404, 10.724], [6.477, 1.127, 8.007], [5.854, 0.159, 9.109], [10.38, 6.987, 13.236], [7.206, 10.018, 9.746], [6.815, 3.458, 12.131], [6.797, 8.0, 7.396], [0.976, 3.383, 9.265], [1.538, 8.068, 5.808], [9.853, 0.628, 8.076], [2.889, 5.972, 6.137], [6.051, 10.086, 5.955], [4.357, 5.675, 13.312], [2.327, 3.899, 9.953], [4.785, 4.361, 5.232], [4.762, 9.598, 12.055], [10.23, 4.172, 10.027], [5.511, 0.525, 11.884], [0.139, 0.332, 9.476], [9.567, 6.902, 5.588], [2.129, 3.192, 12.574], [8.08, 0.548, 10.678], [7.648, 6.79, 11.156], [9.976, 4.324, 5.556], [4.895, 9.647, 8.277], [7.15, 6.618, 8.189], [6.222, 2.207, 5.395], [2.961, 8.983, 13.978], [0.879, 6.876, 10.163], [7.487, 4.775, 5.123], [0.604, 3.731, 7.68], [3.409, 4.463, 6.115], [5.507, 8.925, 6.958], [6.265, 3.812, 5.681], [5.829, 4.325, 11.261], [3.927, 3.286, 14.611], [0.049, 7.833, 7.978], [9.421, 2.96, 12.251], [2.859, 7.511, 6.577], [3.187, 7.137, 15.81], [9.984, 9.557, 5.977], [7.148, 0.489, 12.051], [9.77, 0.587, 6.47], [8.719, 3.661, 20.678], [1.726, 8.912, 20.684], [6.97, 10.325, 21.163], [3.47, 1.266, 22.692], [-0.091, 4.733, 19.097], [3.083, 0.715, 17.179], [1.458, 3.441, 18.543], [5.221, 2.413, 22.266], [3.237, 7.645, 18.68], [7.835, 9.573, 16.449], [3.475, 8.957, 22.643], [0.273, 2.146, 13.446], [5.606, 8.953, 14.43], [1.722, 6.19, 20.875], [6.972, 6.516, 22.687], [1.907, 4.826, 17.042], [6.971, 5.075, 21.161], [1.722, 3.662, 20.68], [7.894, 6.937, 15.458], [5.224, 3.659, 20.679], [3.471, 10.325, 21.166], [7.081, 4.873, 18.959], [8.721, 8.91, 20.681], [5.212, 3.566, 18.587], [-0.027, 6.516, 22.689], [5.22, 0.938, 20.877], [6.972, 1.267, 22.687], [0.961, 0.375, 12.969], [7.254, 6.228, 17.374], [-0.087, 2.212, 19.346], [8.72, 2.413, 22.262], [3.473, 3.708, 22.637], [6.049, 1.836, 15.386], [1.724, 7.661, 22.267], [1.722, 0.94, 20.876], [-0.029, 1.268, 22.69], [3.473, 6.514, 22.688], [-0.048, 10.046, 18.945], [0.833, 1.794, 9.727], [3.546, 4.842, 19.095], [-0.029, 10.327, 21.165], [3.472, 5.075, 21.161], [8.721, 9.21, 18.362], [8.333, 2.022, 10.105], [7.542, 8.498, 14.387], [0.277, 9.071, 13.224], [8.575, 4.954, 13.651], [0.823, 8.233, 15.064], [5.593, 7.29, 17.649], [5.222, 7.662, 22.263], [1.722, 2.413, 22.265], [-0.029, 8.958, 22.64], [5.033, 8.942, 18.583], [3.644, 2.407, 18.221], [6.799, 2.347, 18.276], [8.721, 0.937, 20.875], [3.504, 6.05, 17.424], [5.22, 8.91, 20.678], [6.903, 0.836, 16.892], [6.942, 9.942, 18.986], [5.222, 6.187, 20.872], [10.158, 3.473, 16.982], [6.969, 8.958, 22.637], [3.533, 0.928, 15.275], [6.972, 3.709, 22.639], [3.296, 10.071, 19.072], [-0.032, 3.709, 22.636], [-0.029, 5.077, 21.162], [8.722, 7.662, 22.266], [8.722, 6.189, 20.875], [8.991, 1.306, 17.49], [8.876, 3.295, 18.618], [4.873, 1.501, 12.99], [6.028, 4.651, 15.564], [8.146, 3.736, 12.827], [8.621, 5.392, 15.154], [2.871, 3.822, 11.344], [7.528, 4.613, 16.123], [9.376, 5.934, 12.821], [1.189, 3.517, 14.842], [9.832, 2.07, 16.345], [10.322, 5.761, 10.363], [4.307, 4.576, 11.964], [5.118, 10.446, 17.266], [8.651, 7.318, 18.186], [2.352, 8.775, 19.218], [4.4, 7.175, 12.761], [0.192, 6.807, 14.74], [10.187, 5.68, 15.577], [2.344, 9.429, 16.707], [9.118, 9.578, 13.875], [9.645, 1.748, 14.913], [0.557, 4.511, 16.108], [0.021, 1.01, 18.344], [5.116, 4.775, 16.909], [9.25, 3.056, 10.707]]}, "run_times": ["melt and quench of 2 cells with the learned potential PET-MAD, 64 runs (168 atoms): 2,757 to 4,748 s each on 4 vCPUs (AMD EPYC, Intel Xeon).", "r²SCAN relaxation, 128 runs (168 atoms): 110 to 756 s each on 16 vCPUs (AMD EPYC, Intel Xeon).", "HSE06 single point, 4 runs (168 atoms): 396 to 638 s each on 16 vCPUs (AMD EPYC, Intel Xeon)."]}